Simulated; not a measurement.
{"formula": "HoZrSb", "space_group": "I4/mmm", "property": "surface energy and work function", "of": {"face": "(1 0 1)", "termination": "half a plane of Zr, with Ho at 0.72 Å beneath it as cut"}, "method": {"name": "r²SCAN+rVV10 on a slab", "program": "our DFT code", "known_error": "In our r²SCAN tests on four faces of Fe and Ni, work functions were 0.25 to 1.0 eV too low, and Fe's mean surface energy matched measurement; other magnets' are untested."}, "notes": ["Those differ slightly, which adds to the error of any difference between the runs, and can by itself fail a check.", "The slab was started in the crystal's magnetic order, and no other was tried at the face.", "The surface stress is rough: in our test on one face of a metal, it went from 0.8 to 1.9 N/m with the mesh and the thickness.", "The cut leaves half of one plane on each side, and a face that ends in a whole plane can have very different values.", "The slab is bare and stoichiometric. A learned potential (PET-OMat) chose its cut and starting positions, from which r²SCAN+rVV10 relaxed it. A reconstruction may have been missed, and no other thickness was tried.", "The values leave out spin–orbit coupling.", "The remaining notes are on the crystal's structure and ground state.", "Ho is calculated as trivalent, with its 4f electrons held in the core, so their moment and levels are left out. Its PAW file is pslibrary's, regenerated with an added f projector that was set by agreement with VASP.", "The ground state's values with spin–orbit coupling are our DFT code's without it, plus the changes that VASP finds in r²SCAN, since our DFT code can't add it with our PAW files that hold 4f electrons in the core."], "caution": "The crystal's structure or ground state is in some doubt; see the notes after the results.", "structure": {"cell": {"a": 4.24, "c": 16.494}, "sites": [["Ho", "4e", 0, 0, 0.1766], ["Zr", "4c", 0, 0.5, 0], ["Sb", "4e", 0, 0, 0.366]], "relaxed_in": "r²SCAN+rVV10", "starting_structure": "a calculated one from the Materials Project", "slab": {"atoms": 36, "thickness_A": 12.3, "surface_cell": {"a": 4.24, "b": 17.03, "gamma": 90.0}}}, "values": {"surface_energy_J_per_m2": 1.71, "work_function_eV": 3.24, "tensile_surface_stress_averaged_over_directions_N_per_m": 1.2, "outer_atoms_move_out_from_slab_middle_A": {"Zr": -0.18}}, "ground_state": {"method": "r²SCAN+rVV10", "program": "our DFT code", "energy_above_hull_meV_per_atom": 0, "magnetic_order_without_4f_moments": "ferromagnetic", "kind_of_order_is_decided_in_this_method": false}, "notes_on_the_results": {"notes": ["The cut breaks 11.1 Ho–Sb (3.08 Å), 11.1 Ho–Zr (3.60 Å), 5.5 Ho–Ho (3.85 Å), 5.5 Zr–Sb (3.06 Å) and 5.5 Zr–Zr (3.00 Å) bonds per nm², for the two new faces together.", "Another cut of this face gives 1.61 J/m², as the mean of its two sides.", "Another cut of this face gives 1.66 J/m², as the mean of its two sides.", "The remaining notes are on the crystal's structure and ground state.", "The magnetic order is undecided, since the lowest states are too close to rank with confidence. DFT often gives a metal weak moments, outside its 4f shells, that the real one lacks, so this one's may not be real. In the real crystal, ordered 4f spins can induce such weak moments, and set their order."]}, "run_times": {"this_property": ["The learned potential PET-OMat, first guess at the structure, which DFT may not use (6 atoms): 12 s on 4 vCPUs (AMD EPYC).", "The learned potential PET-OMat, screening and relaxations of candidate slabs, 3 runs (at most 96 atoms): from 37 s (1 face) to 2.4 min (12 faces) on 16 vCPUs (AMD EPYC), summing to 3.6 min.", "Our DFT code, r²SCAN+rVV10 relaxation in a fixed cell (12 atoms, 81 k-points, spin-polarised, cell with vacuum, 4 steps): 62 s on 4 vCPUs (Intel Xeon 6975P-C).", "Our DFT code, r²SCAN+rVV10 relaxation in a fixed cell (12 atoms, 81 k-points, spin-polarised, cell with vacuum, 4 steps): 5 s on one H100 GPU.", "Our DFT code, r²SCAN+rVV10 single point, 4 runs: from 41 s (12 atoms, 169 k-points, cell with vacuum) to 3.9 min (6 atoms, 1,352 k-points, spin-polarised) on 4 vCPUs, summing to 7.5 min.", "Our DFT code, r²SCAN+rVV10 relaxation in a fixed cell, 3 runs (spin-polarised, cell with vacuum): from 18 min (18 atoms, 45 k-points, 4 steps) to 39 min (24 atoms, 36 k-points, 5 steps) on 16 vCPUs (AMD EPYC), summing to 90 min.", "Our DFT code, r²SCAN+rVV10 relaxation in a fixed cell (36 atoms, 27 k-points, spin-polarised, cell with vacuum, 9 steps): 97 min on 32 vCPUs (AMD EPYC).", "Our DFT code, r²SCAN+rVV10 single point, 13 runs (spin-polarised): from 2.1 min (6 atoms, 1,560 k-points) to 13 min (36 atoms, 52 k-points, cell with vacuum) on 16 vCPUs, summing to 68 min.", "Our DFT code, r²SCAN+rVV10 relaxation in a fixed cell, with its SCF unconverged (36 atoms, 27 k-points, spin-polarised, cell with vacuum): 20 min on 16 vCPUs (AMD EPYC).", "Our DFT code, r²SCAN+rVV10 relaxation in a fixed cell (48 atoms, 18 k-points, spin-polarised, cell with vacuum, 6 steps): 4.5 min on 16 vCPUs (AMD EPYC).", "Together these used 102 vCPU-hours and 5 s of an H100.", "These runs were for 6 cuts of its faces together."]}}